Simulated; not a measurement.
{"formula": "SrGa2O4", "space_group": "P2_1", "property": "point defect", "of": {"defect": "Eu on Sr's site", "site": ["Sr", "2a", 0.1964, 0, 0.0361]}, "method": {"name": "HSE06 supercell at one k-point, with the atoms held where r²SCAN left them after a search in PBEsol, and corrected for its size", "program": "VASP 6.6.1, with our DFT code for the band gap and the permittivities, and pydefect 0.10.1 for the correction", "known_error": "Levels of a 4f shell weren't checked against measurement, but in r²SCAN Eu's lay 1.1 and 2.9 eV nearer the valence band, in two crystals, than an empirical model of spectra puts them."}, "notes": ["VASP then ran HSE06 on four of the defect's structures and on the perfect cell, with the atoms held. Those are the states that were stable in r²SCAN or might become so, with any other spin that lay lowest in PBEsol but that neither of the two could hold, and the hybrid hasn't tested any other charge. The valence-band top is the perfect cell's highest level, moved by r²SCAN's step from its k-point to the true top, and the gap of 4.8 eV is HSE06's by our DFT code.", "Each charge's spin was set by Hund's rule.", "The remaining notes are on the crystal's structure and ground state.", "The gap in r²SCAN is typically 20 to 30% too narrow, by our tests."], "caution": "Some of these results are doubtful; see the notes after them.", "structure": {"cell": {"a": 5.316, "b": 8.984, "c": 8.496, "beta": 93.77}, "sites": [["Sr", "2a", 0.1964, 0, 0.0361], ["Sr", "2a", 0.2459, 0.008, 0.49], ["Ga", "2a", 0.1927, 0.6756, 0.3242], ["Ga", "2a", 0.2239, 0.6726, 0.7159], ["Ga", "2a", 0.2694, 0.3449, 0.2024], ["Ga", "2a", 0.2942, 0.333, 0.8094], ["O", "2a", 0.0627, 0.7931, 0.852], ["O", "2a", 0.0894, 0.4841, 0.7298], ["O", "2a", 0.0961, 0.7361, 0.5201], ["O", "2a", 0.1165, 0.1568, 0.7898], ["O", "2a", 0.3419, 0.4925, 0.3469], ["O", "2a", 0.3694, 0.4075, 0.0103], ["O", "2a", 0.3944, 0.8293, 0.2699], ["O", "2a", 0.4293, 0.1685, 0.2643]], "relaxed_in": "r²SCAN", "starting_structure": "a guess, made by putting other elements into another crystal's structure, and relaxing or resizing it with learned potentials"}, "values": {"stable_charges": null, "transition_levels": null}, "ground_state": {"method": "r²SCAN", "program": "our DFT code", "energy_above_hull_meV_per_atom": 7, "magnetic_order": "none"}, "notes_on_the_results": {"notes": ["Charges from +3 to −1 were calculated, in a supercell of 56 atoms whose images lie 9.7 Å apart. There, at one mean-value k-point, away from Γ, VASP relaxed 18 defect structures with PBEsol, and then, with r²SCAN, the best at each charge that the defect held. A relaxation stops, often at its first step in the second functional, once it is predicted to gain under 4 meV more in the first or 8 meV in the second, and that gain is counted. One that runs out of steps may have up to 50 meV left. The size correction (after Kumagai and Oba) uses a static permittivity of 7.8 to 11.1 by axis. Of two sites it is on the one that is lowest at a charge of +1, by 0.13 eV in PBEsol. Its other charges were started only there, and on another site its levels may differ.", "Its levels in HSE06 aren't settled, since not every run finished soundly.", "Counting from the valence-band top, the study from r²SCAN's energies, in the same gap, has (+1/0) at 2.97 eV.", "These further numbers aren't settled. By HSE06's own states, at +1, 0 and −1, (+1/0) lies 1.66 eV below the conduction-band bottom.", "The remaining notes are on the crystal's structure and ground state.", "The crystal lies 7 meV per atom above another structure of this formula, one from the Materials Project in space group P2_1/c."]}, "run_times": {"this_property": ["Our DFT code, r²SCAN single point (28 atoms, 24 k-points): 35 s on 4 vCPUs (Intel Xeon).", "Our DFT code, HSE06 single point (28 atoms, 16 k-points): 3.2 min on 16 vCPUs (Intel Xeon).", "Our DFT code, r²SCAN single point with band energies (28 atoms, 54 k-points, bands at 4 k-points): 11 s on 16 vCPUs (AMD EPYC).", "Our DFT code, r²SCAN DFPT Γ-point phonons, permittivity and Born charges with their ground state (28 atoms, 24 k-points, further k-points of its own for the field's response): 6.7 min on 16 vCPUs (Intel Xeon).", "pydefect, finite-size charge corrections, 21 runs: 1 to 3 s each on 4 vCPUs, summing to 41 s.", "Its runs, timed or not, include those on the perfect crystal, and the semilocal search for the defect's structures."]}}